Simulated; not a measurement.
{"material": "amorphous Fe₇₅B₁₈Ta₇", "nominal_atomic_percent": {"B": 18.0, "Fe": 75.0, "Ta": 7.0}, "how_its_cells_were_made": "The learned potential PET-OMat-S 1.0 cooled 4 melts of about 100 atoms (starting temperature 2500 to 2600 K) at 69 to 72 K/ps, with its pressure corrected to DFT's, to 45% of their starting temperature, and then to 300 K in a few ps. VASP, in r²SCAN at one k-point, with collinear spin from a ferromagnetic start, then relaxed each glass's atoms and volume at 0 K. So fast a quench leaves more disorder than a real glass has, and the composition may really crystallise or unmix.", "cell": "Number 3 of 4. One cell's values scatter about the glass's.", "atoms_in_the_cell": {"B": 17, "Fe": 73, "Ta": 7}, "structure": {"method": "A learned potential's quench, relaxed in r²SCAN by VASP.", "cubic_cell_side_angstrom": 10.259, "positions_angstrom": {"B": [[2.72, 1.89, 6.1], [1.83, 7.45, 0.11], [3.64, 7.94, 5.63], [8.86, 6.57, 7.44], [0.48, 8.88, 2.94], [6.07, 5.63, 7.87], [6.75, 0.8, 9.28], [4.64, 7.33, 2.59], [8.42, 0.68, 1.5], [1.14, 0.99, 6.18], [8.03, 1.14, 5.57], [8.76, 5.55, 10.25], [9.01, 8.86, 3.79], [0.64, 6.17, 4.89], [5.96, 7.35, 1.07], [1.13, 9.56, 6.8], [9.71, 8.49, 9.79]], "Fe": [[0.22, 6.53, 8.83], [3.24, 8.86, 7.51], [4.0, 6.45, 0.7], [4.2, 6.16, 6.75], [5.79, 6.93, 4.99], [2.7, 0.97, 8.19], [6.03, 0.52, 4.81], [5.41, 9.03, 6.42], [4.37, 8.91, 3.96], [4.14, 2.21, 4.43], [1.92, 5.31, 0.46], [10.22, 0.64, 2.51], [6.37, 5.64, 10.04], [10.19, 5.21, 6.71], [0.87, 9.08, 0.92], [4.25, 1.0, 0.33], [2.45, 7.65, 2.15], [4.99, 10.16, 8.66], [8.87, 0.15, 9.72], [7.49, 4.02, 0.95], [4.61, 1.2, 6.64], [10.24, 6.83, 0.88], [7.08, 2.86, 4.95], [1.14, 9.11, 8.79], [1.4, 5.63, 2.96], [9.92, 4.32, 4.48], [5.39, 0.66, 2.52], [8.08, 4.97, 8.42], [8.02, 2.5, 8.98], [8.9, 8.89, 1.64], [9.75, 1.87, 4.78], [4.96, 3.77, 0.72], [9.6, 2.26, 0.65], [7.85, 6.55, 1.53], [7.57, 5.21, 6.13], [8.07, 7.44, 9.51], [4.69, 8.95, 1.44], [3.08, 9.15, 10.1], [3.46, 2.27, 2.05], [7.05, 7.3, 7.07], [4.34, 4.93, 8.91], [5.91, 3.09, 2.84], [9.0, 7.11, 5.39], [5.66, 5.59, 2.37], [1.99, 4.94, 7.94], [0.3, 1.73, 8.76], [1.07, 2.95, 6.89], [6.09, 3.66, 7.15], [8.04, 0.47, 3.55], [9.46, 0.6, 7.06], [3.54, 4.46, 2.73], [1.59, 0.95, 0.4], [8.8, 3.06, 6.77], [5.12, 4.48, 4.87], [7.87, 9.3, 5.69], [2.83, 10.03, 5.48], [7.3, 9.37, 8.17], [0.26, 9.76, 4.88], [6.88, 1.21, 7.21], [8.54, 2.7, 2.76], [3.67, 3.38, 7.13], [3.58, 6.42, 4.13], [9.78, 7.01, 3.2], [1.75, 1.82, 4.32], [6.85, 1.74, 0.82], [2.83, 6.91, 8.78], [6.76, 9.51, 0.51], [10.17, 4.16, 9.48], [9.61, 4.74, 1.81], [1.59, 7.24, 6.62], [5.27, 2.42, 8.97], [9.52, 8.51, 7.47], [1.77, 7.97, 4.4]], "Ta": [[2.6, 0.02, 2.68], [7.68, 5.16, 3.63], [2.31, 4.37, 5.17], [2.58, 3.07, 9.72], [1.12, 3.07, 2.36], [6.82, 8.32, 3.12], [5.29, 7.7, 8.99]]}}, "density": {"method": "The volume that VASP's r²SCAN gave after the learned potential's quench.", "known_error": "Against 31 measured amorphous metals it was 3% high on average, and its root-mean-square error in a change was 9%.", "g_per_cm3": 8.5}}